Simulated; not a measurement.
{"formula": "Sc4ZrCo", "space_group": "P4/mmm", "property": "electric field gradients and quadrupole couplings", "method": {"name": "r²SCAN", "program": "dft", "known_error": "In our tests on 74 crystals, none a known magnet or with a U, 83 quadrupole couplings lay typically 10% from the measured ones, but small ones can be far off, and in four salts with nearly degenerate d orbitals Fe's Mössbauer splittings were mostly 1.6 to 3 times too large."}, "notes": ["The gradients are for atoms at rest. Vzz is the tensor's principal value of largest size. A coupling is the size of eQVzz/h, for the isotope's tabulated quadrupole moment Q (Stone, IAEA, INDC(NDS)-0833, 2021). A site's number counts its element's sites in the structure's order.", "The gradients are those of the magnetic state, whose order, uneven filling of the orbitals or slight distortion can give a site a gradient or an asymmetry that the structure's symmetry forbids. Where it makes a site's atoms differ, the largest is given. An NQR line leaves out the hyperfine field of that order, which would split it.", "The remaining notes are on the crystal's structure and ground state.", "r²SCAN puts the magnetic metals Cr, Fe and Co too low in energy beside many of their compounds, so one that has been made can seem unstable, most of all where that element is among its competing phases.", "r²SCAN can give a metal moments that are too large, or that the real one lacks, and can choose the wrong order."], "caution": "Some of these results are doubtful; see the notes after them.", "structure": {"cell": {"a": 3.193, "c": 12.821}, "sites": [["Sc", "2g", 0, 0, 0.3819], ["Sc", "2h", 0.5, 0.5, 0.1763], ["Zr", "1a", 0, 0, 0], ["Co", "1d", 0.5, 0.5, 0.5]], "relaxed_in": "r²SCAN", "starting_structure": "a calculated one from the Alexandria database"}, "values": {"sites": {"Sc1": {"Vzz_1e21_V_per_m2": -0.3, "asymmetry": 0.0, "Vzz_axis": "along c (towards a neighbouring Sc)", "isotope": "45Sc", "quadrupole_coupling_size_MHz": 1.6, "highest_NQR_line_MHz": 0.342}, "Sc2": {"Vzz_1e21_V_per_m2": -0.94, "asymmetry": 0.0, "Vzz_axis": "along c", "isotope": "45Sc", "quadrupole_coupling_size_MHz": 5.02, "highest_NQR_line_MHz": 1.08}, "Zr": {"Vzz_1e21_V_per_m2": 1.84, "asymmetry": 0.0, "isotope": "91Zr", "quadrupole_coupling_size_MHz": 7.85, "highest_NQR_line_MHz": 2.35}, "Co": {"Vzz_1e21_V_per_m2": 0.96, "asymmetry": 0.0, "isotope": "59Co", "quadrupole_coupling_size_MHz": 9.73, "highest_NQR_line_MHz": 2.08}}}, "ground_state": {"method": "r²SCAN", "program": "dft", "energy_above_hull_meV_per_atom": 36, "magnetic_order": "ferromagnetic", "kind_of_order_is_decided_in_this_method": false}, "notes_on_the_results": {"notes": ["At Zr and Co, a coarser mesh of k-points may change the gradient by up to a quarter, or by 0.04 × 10²¹ V/m² where it is small.", "The remaining notes are on the crystal's structure and ground state.", "The magnetic order is undecided, since the lowest states are too close to rank with confidence."]}, "run_times": {"this_property": ["r²SCAN single point with electric field gradients, 2 runs (6 atoms, spin-polarised): 30 s (1,452 k-points) and 51 s (3,240 k-points) on 16 vCPUs (Intel Xeon)."]}}